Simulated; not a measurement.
{"formula": "BaTiO3", "space_group": "P4mm", "property": "point defect", "of": {"defect": "Mo on Ba's site"}, "method": {"name": "DD-RSH-CAM supercell at one k-point, with the atoms relaxed from where r²SCAN left them after a search in PBEsol, and corrected for its size, with r²SCAN's changes of energy in a larger supercell of 130 atoms", "program": "VASP 6.6.1, with our DFT code for the band gap and the permittivities, and pydefect 0.10.1 for the correction", "known_error": "Only four levels of V to Ni in semiconductors were checked, which were 0.5 eV from measured ones on average and up to 1.2; those tests had no larger supercell, no relaxation in the hybrid and no 4d or 5d guest. This method failed a later check on impurities of many sorts, though it would have passed without the cases in Ge. It missed 6 of 24 measured levels, and we allowed at most a fifth. With each missed one put at a band edge, it was off by 19% of the gap on average, and a guess of mid-gap by 28%. That leaves out 82 more, which it hadn't settled or hadn't been run for. Of the 17 in hosts other than Ge it missed 3, and was off by 14%, against that guess's 25%."}, "notes": ["Charges from +4 to +2 were calculated, in a supercell of 60 atoms whose images lie 9.8 Å apart. There, at one mean-value k-point, away from Γ, VASP relaxed 20 defect structures with PBEsol, and then, with r²SCAN, the best at each charge that the defect held. A relaxation stops, often at its first step in the second functional, once it is predicted to gain under 4 meV more in the first or 8 meV in the second, and that gain is counted. One that runs out of steps may have up to 50 meV left. The size correction (after Kumagai and Oba) uses a static permittivity taken as 21 to over 200 by axis. In our DFT code's perturbation theory with r²SCAN a polar vibration is imaginary, at 129i cm⁻¹, so the crystal has no static permittivity of its own, and that vibration is taken as real and very soft.", "Where Mo has a partly filled d or f shell, its levels are less sure, since its starting structures and spins come from semilocal functionals, and a hybrid too can misplace such a shell.", "Each charge's spin was chosen at a k-point that splits degenerate levels, and in PBEsol unless another came close there, so a higher one may be the true one. Only the nearest neighbours are listed, so longer bonds may be left out.", "The remaining notes are on the crystal's structure and ground state.", "The gap in r²SCAN is typically 20 to 30% too narrow, by our tests."], "caution": "Some of these results are doubtful; see the notes after them.", "structure": {"cell": {"a": 3.972, "c": 4.113}, "sites": [["Ba", "1a", 0, 0, 0], ["Ti", "1b", 0.5, 0.5, 0.4819], ["O", "1b", 0.5, 0.5, 0.0391], ["O", "2c", 0.5, 0, 0.5222]], "relaxed_in": "r²SCAN", "starting_structure": "a measured one from the Crystallography Open Database"}, "values": {"host_band_gap_eV": 4.34, "stable_charges": null, "transition_levels": [{"charges": "+4/+3", "above_valence_band_eV": 2.12, "below_conduction_band_eV": 2.22}, {"charges": "+3/+2", "above_valence_band_eV": 2.52, "below_conduction_band_eV": 1.82}, {"charges": "+2/+1", "above_valence_band_eV": null, "below_conduction_band_eV": null}, {"charges": "+1/0", "above_valence_band_eV": null, "below_conduction_band_eV": null}], "capture_of_a_carrier": {"charge_before": 4, "captures": "electron", "zero_phonon_line_eV": 2.22, "relaxation_energy_eV": 1.21, "mean_phonon_energy_meV": 85, "huang_rhys_factor": 14.2, "classical_barrier_to_nonradiative_capture_eV": 0.21, "emission_peak_if_radiative_eV": 1.01, "emission_width_at_300_K_eV": 0.78}}, "ground_state": {"method": "r²SCAN", "program": "our DFT code", "energy_above_hull_meV_per_atom": 0, "magnetic_order": "none"}, "notes_on_the_results": {"notes": ["By its imaginary polar vibration the perfect crystal would distort at 0 K, and these numbers are for the undistorted form.", "VASP then relaxed the perfect cell and three of the defect's structures in DD-RSH-CAM, on the same lattice. The perfect cell's atoms moved by up to 0.03 Å, which gained 0.13 eV, and the defect's structures were given the same moves beforehand. The valence-band top is the perfect cell's highest level, moved by r²SCAN's step from its k-point to the true top. The gap of 4.34 eV is DD-RSH-CAM's by our DFT code on r²SCAN's structure, plus the 0.06 eV by which relaxing widened it at the cell's k-point. DD-RSH-CAM's share of exact exchange falls from 100% at short range to 18% at long range, which is the inverse of the crystal's electronic permittivity, and is half way between at 0.3 Å. Where a band edge is made of d levels whose shell isn't full, DD-RSH-CAM's gap can be far too wide: by 1 to 3 eV in the monoxides from MnO to NiO (Liu et al., 2020, J. Phys.: Condens. Matter 32, 015502). In our tests it is 0.7 eV too wide in TiO₂, whose shell is empty, and in LiCoO₂, whose cobalt has no moment, it is 6.5 eV where HSE06 gives 4.2.", "With r²SCAN, VASP also relaxed the states that are stable or nearly so in a larger supercell, of 130 atoms whose images lie 12.6 Å apart, and corrected them likewise. That changed their energies by +0.17 eV at +4, +0.13 eV at +3 and −0.11 eV at +2. DD-RSH-CAM wasn't run in that cell, and its energies at those charges are given the same changes. A still larger cell might move a level by up to as much again, either way.", "As the Fermi level rises through the gap, the defect's charge seems to go from +4 to +3, then +2, then +1, then 0. (+4/+3) lies 2.12 eV above the valence-band top and 2.22 eV below the conduction-band bottom. (+3/+2) lies 2.52 eV above the valence-band top and 1.82 eV below the conduction-band bottom. (+2/+1) isn't settled: at a charge of +1, a further electron may well be held like the one before it, but this method can't show by how much. (+1/0) isn't settled: at a charge of +1, a further electron may well be held like the one before it, but this method can't show by how much. It isn't known whether the defect can turn negative.", "Counting from the valence-band top, the study from r²SCAN's energies, in HSE06's gap of 3.3 eV, has (+4/+3) at 1.89 eV; (+3/+2) at 1.99 eV; (+2/+1) not settled; (+1/0) not settled. That puts (+4/+3) 1.42 eV and (+3/+2) 1.32 eV below HSE06's conduction-band bottom. Not all of that study's levels are settled.", "At a charge of +4, it has 5 O at 1.62 to 1.92 Å, where Ba had 12 O at 2.78 to 2.94 Å (of which 7 O are now 3.12 to 3.96 Å away), and lies 1.2 Å off the site, and one O atom has moved 2.7 Å towards the defect's site. At a charge of +3, with one unpaired electron and 83% of the atoms' spin on one Mo, it has 5 O at 1.63 to 1.99 Å, where Ba had 12 O at 2.78 to 2.94 Å (of which 7 O are now 3.12 to 3.93 Å away), and lies 1.1 Å off the site, and one O atom has moved 2.7 Å towards the defect's site. At a charge of +2, with two unpaired electrons and 95% of the atoms' spin on one Mo, it has 6 O at 1.95 to 2.87 Å, where Ba had 12 O at 2.78 to 2.94 Å (of which 6 O are now 3.07 to 3.83 Å away), and lies 1.0 Å off the site.", "The defect's own relaxation in DD-RSH-CAM gained 0.27 eV at +4, 0.24 eV at +3 and 0.07 eV at +2.", "At a charge of +4 the defect can capture an electron from the conduction-band bottom, which frees 2.22 eV. The atoms then move, by 1.6 amu^½ Å in mass-weighted distance, and give 1.21 eV to phonons, so the emission peaks at 1.01 eV. Of that relaxation, 0.53 eV is the correction for the cell's size, mostly for the ions' polarisation beyond it. The motion and its forces are only those within the cell. By the forces that set off that motion, the phonons' mean energy is 85 meV, and so the Huang–Rhys factor is 14. That makes the band 0.75 eV wide at half its height in the cold, and 0.78 eV at 300 K. The two states' parabolas cross 0.21 eV up, which is the classical barrier to capture without light. Any error in DD-RSH-CAM's gap passes into these energies. Stiff modes rule the phonons' mean energy, so the Huang–Rhys factor is a lower bound. This isn't the light of a transition within Mo's own d or f shells, which wasn't calculated. This hybrid's light wasn't checked against measurement.", "Another form of this crystal is 2 meV per atom lower, so this one may be unstable to a distortion that this supercell can't hold.", "This defect has no settled list of stable charges in HSE06 or DD-RSH-CAM, so the functionals aren't compared on those, or on whether it has donor or acceptor levels. Of the levels that can be compared, (+4/+3) differs most: r²SCAN, HSE06 and DD-RSH-CAM put it 57%, 53% and 49% of the way up their gaps, and differ by 8% of the gap. Levels that aren't settled in r²SCAN, HSE06 or DD-RSH-CAM are left out of this comparison, and the functionals may differ more on those. These results aren't independent: each hybrid starts from r²SCAN's structures and spins and tries no other charge, and r²SCAN takes HSE06's band edges.", "Across a series of dopants on Ba's site in this crystal, r²SCAN, HSE06 and DD-RSH-CAM mostly agree on the trend of the levels that all three give as values. Among 9 dopants, 15 pairs of those levels have the same charges and lie at least 5% of the gap apart in some functional, and all three put 12 of these pairs in the same order. That leaves out any level that one of them doesn't settle, on which they may agree less. On whether a dopant can turn positive, negative, both or neither anywhere in the gap, they agree for 7 of the 7 whose stable charges all three give."]}, "run_times": {"this_property": ["Our DFT code, r²SCAN DFPT permittivity and Born charges with their ground state (5 atoms, 250 k-points, further k-points of its own for the field's response): 17 s on 4 vCPUs (Intel Xeon).", "Our DFT code, RPA@r²SCAN dielectric matrix at one q-point with its ground state (5 atoms, 8 k-points, 582 empty bands, 150 eV screening cutoff): 5 s on 4 vCPUs (AMD EPYC).", "Our DFT code, DD-RSH-CAM single point (5 atoms, 128 k-points): 12 s on 16 vCPUs (AMD EPYC).", "Our DFT code, r²SCAN single point (5 atoms, 128 k-points): 5 s on 4 vCPUs (AMD EPYC).", "Our DFT code, HSE06 single point (5 atoms, 128 k-points): 11 s on 16 vCPUs (AMD EPYC).", "Our DFT code, r²SCAN single point with band energies (5 atoms, 250 k-points, bands at 4 k-points): 5 s on 4 vCPUs (AMD EPYC).", "Our DFT code, r²SCAN DFPT Γ-point phonons, permittivity and Born charges with their ground state (5 atoms, 250 k-points, further k-points of its own for the field's response): 31 s on 4 vCPUs (Intel Xeon).", "pydefect, finite-size charge corrections, 31 runs: 2 to 4 s each on 4 vCPUs, summing to 88 s.", "Its runs, timed or not, include those on the perfect crystal, and the semilocal search for the defect's structures."]}}